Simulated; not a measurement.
{"material": "a (110) superlattice of rutile TiO₂ and ZrO₂, with 3 and 1 planes of cations in turn, stress-free", "wanted": "its permittivity, soft modes and gap, as a capacitor's dielectric", "series": ["a (110) superlattice of rutile TiO₂ and another oxide, with 3 and 1 planes of cations in turn, stress-free: that oxide changes", "a (110) superlattice of rutile TiO₂ and ZrO₂, stress-free: the number of planes of each changes", "a (hkl) superlattice of rutile TiO₂ and ZrO₂, with 3 and 1 planes of cations in turn, stress-free: the layers' plane changes"], "method": "Plane-wave PAW DFT in VASP 6.6.1 (a patched build, r10), at 0 K and without spin, in a neutral periodic cell, Ti₁₂Zr₄O₃₂. It has a cutoff of 600 eV, mostly the GW potentials, a correction for Pulay stress, and 6 k-points, moved a quarter of a step off Γ. The learned potential PET-MAD searched for distortions from 34 shaken starts, and PBEsol relaxed its lowest 3 minima and went on from the lowest. Each functional relaxed the atoms and the lattice itself, and went on downhill wherever a vibration at Γ was unstable, alone or with a strain, whose stiffness was taken from the learned potential. So only distortions with this cell's period were tried. Force constants are by central differences: along all 141 directions in PBEsol, and along the soft and polar ones (27 in r²SCAN+rVV10 and 27 in the LDA) in the others, with PBEsol's between the rest. Optical permittivities and Born charges are by perturbation theory, which VASP doesn't have for meta-GGAs. So each permittivity that is labelled r²SCAN+rVV10 has that functional's structure and forces, but PBEsol's optical part and Born charges on that structure. For fields of 1 MV/cm, the atoms are relaxed at fixed strain under the field's forces on their zero-field Born charges, with the symmetry that the field leaves. Gaps are on a finer mesh through Γ. A hybrid's is for the r²SCAN+rVV10 structure, as PBEsol's gap there plus the hybrid's change from it on a coarse mesh. The dielectric-dependent hybrid is PBE0 with its share of exact exchange set to 1 over PBEsol's mean optical permittivity there.", "definitions": "Permittivities are relative and at fixed strain, for one domain with classical ions at 0 K, and have no part from moving walls, hopping defects or carriers. a, b and c are the conventional axes of the ideal rutile structure, as this cell deforms them. Where it shears them, values along a, b and c are along the three perpendicular directions that lie nearest to them. A mean is a third of the trace. A numerical range is for every force constant being 0.1 eV/Å² stiffer or softer, and a permittivity is given as over a value where a direction that carries a dipole is too flat to resolve. The permittivity between two fields is the change in electric displacement over the change in field, each applied to the relaxed cell. An axis's soft mode is the lowest transverse vibration that gives at least a tenth of the ions' permittivity along it, or else the one that gives most. Where several give about a tenth, a slight change in the forces can change which that is. A negative frequency is an imaginary one. A polar distortion is one that allows a polarisation which the ions on their ideal sites wouldn't, and may be only a dopant's off-centring. Shifts are from the nearest ideal sites, less the anions' mean shift. Their polarisation has no part from the electrons, and includes that of the atoms that move around a dopant or vacancy, which isn't ferroelectricity. Space groups hold within 0.012 Å, and coordinations are Hoppe's effective ones. A cell's framework is the bonds of the cations on Ti's sites, up to 1.3 times each one's mean length. The cell counts as its phase while it keeps most of the ideal framework's bonds, gains few others, and keeps roughly its shape, so it may be tilted, distorted, or rebuilt around a dopant.", "known_errors": ["Against measurements, where the first method is judged by marks that were set beforehand. In these checks alone, a cell with any polar distortion counts as having a 1/ε of 0, since none of the measured crystals is ferroelectric.", "1/ε of rutile, anatase, SnO₂ and GeO₂ at room temperature, in r²SCAN+rVV10, PBEsol and the LDA: 7 values are off by a mean 27%, 31% and 21%, or with signs −23%, −31% and −19% (mark 20%). That misses.", "1/ε of rutile, titanates and BaZrO₃ under 50 K, in r²SCAN+rVV10, PBEsol and the LDA: 6 values are off by a mean 32%, 49% and 31%, or with signs −27%, −49% and −2.7% (mark 20%). That misses.", "1/ε between undoped oxides or their axes, in r²SCAN+rVV10, PBEsol and the LDA: 20 changes are off by 23%, 24% and 26% of their mean size (mark 50%); the sign is right in 20, 20 and 20 of 20 (mark 80%). That passes. Scored again afterwards, with each polar cell's own permittivity: 20 changes are off by 24%, 26% and 26% of their mean size; the sign is right in 20, 19 and 20 of 20.", "SrTiO₃'s permittivity between ±1 MV/cm at room temperature, from a fit that is probably extrapolated, and which of two directions in rutile a field lowers more, in r²SCAN+rVV10, PBEsol and the LDA: 1 value is off by 39%, 54% and 17%, or with signs 39%, 54% and 17% (mark 30%); the sign is right in 1, 1 and 1 of 1 (mark 100%). That misses.", "Undoped oxides' soft modes at room temperature, in r²SCAN+rVV10, PBEsol and the LDA: 11 values are off by a mean 17%, 27% and 15%, or with signs −14%, −27% and −9% (mark 15%). That misses.", "Undoped oxides' lattice constants at room temperature, in r²SCAN+rVV10, PBEsol and the LDA: 12 values are off by a mean 0.2%, 0.3% and 1.2%, or with signs −0.2%, −0.3% and −1.2% (mark 0.5%). That passes.", "Undoped oxides' optical permittivity, which for the first method is PBEsol's on its structure, in r²SCAN+rVV10, PBEsol and the LDA: 7 values are off by a mean 15%, 16% and 15%, or with signs 15%, 16% and 15% (mark 10%). That misses.", "Undoped oxides' gaps, mostly optical ones, in HSE06, the dielectric-dependent hybrid, r²SCAN+rVV10, PBEsol and the LDA: 18 values are off by a mean 8%, 6%, 29%, 42% and 40%, or with signs −2.6%, 3.0%, −29%, −42% and −40% (mark 10%); 11 changes are off by 38%, 20%, 38%, 48% and 43% of their mean size (mark 50%); the sign is right in 10, 11, 10, 9 and 10 of 11 (mark 80%). That passes.", "No superlattice has a check against measurements.", "Undoped rutile TiO₂ is much too soft here. Its permittivity in r²SCAN+rVV10 is about 270 along a and 440 along c, against a measured 90 and 167 at room temperature, and 115 and 251 at 4 K (Samara and Peercy). So it probably turns polar too readily with strain or dopants. In PBEsol even the stress-free crystal distorts, by its vibration at (½, ½, ¼), which the real one doesn't.", "A ferroelectric cell's permittivity is that of one frozen domain. So a dopant or strain that makes it more polar can lower it here, and yet raise it at room temperature, by bringing the Curie point nearer. No such permittivity has a check against measurements.", "A finer k-mesh moved a soft mode's force constant by up to 0.1 eV/Å² in rutile, anatase and SrTiO₃, which is about 3% of a permittivity of 100, and 30% of one of 1,000. Equivalent axes can differ by as much. Four cases were repeated whole on finer meshes, which moved their gaps by under 1%.", "In the first 63 repeats in Quantum ESPRESSO, with other potentials, PBEsol's 1/ε differed by a median 3%. Soft crystals differed more: KTaO₃'s permittivity was about 330 here and 2,500 there, and BaO's 109 and 75.", "The learned potential slightly favours polar forms. Of the first 135 cells that were searched again from another seed, two ended lower, by 1 and 4 meV per formula unit. "], "doubts": ["Some of these results are doubtful; see the notes after them."], "static_permittivity_normal_to_the_layers": {"r²SCAN+rVV10": 107, "PBEsol": 117}, "static_permittivity_along_a_b_c": {"r²SCAN+rVV10": [69.7, 69.7, 174], "PBEsol": [74.6, 74.6, 158]}, "mean_static_permittivity": {"r²SCAN+rVV10": 105, "PBEsol": 103}, "principal_static_permittivities": {"r²SCAN+rVV10": [27.1, 107, 179], "PBEsol": [26.8, 117, 164]}, "optical_permittivity_along_a_b_c": {"PBEsol on the r²SCAN+rVV10 structure": [6.13, 6.13, 7.4], "PBEsol": [6.05, 6.05, 7.32]}, "normal to the layers": {"static_permittivity's_numerical_range": {"r²SCAN+rVV10": [102, 113], "PBEsol": [111, 125]}, "permittivity_between_fields_of_±1_MV_per_cm": {"r²SCAN+rVV10": 100, "PBEsol": 111}, "polarisation_gained_in_each_field_uC_per_cm2": {"r²SCAN+rVV10": [8.78, 8.78], "PBEsol": [9.7, 9.7]}, "energy_stored_in_each_field_J_per_cm3": {"r²SCAN+rVV10": [4.21, 4.21], "PBEsol": [4.65, 4.65]}}, "soft_mode_along_a_b_c_per_cm": {"r²SCAN+rVV10": [131, 131, 74], "PBEsol": [124, 124, 79]}, "its_share_of_the_ions'_permittivity": {"r²SCAN+rVV10": [0.66, 0.66, 0.33], "PBEsol": [0.67, 0.67, 0.31]}, "the_cell's_lowest_and_highest_optical_vibration_per_cm": {"PBEsol": [31, 850]}, "gap_eV": {"r²SCAN+rVV10": 2.5, "PBEsol": 2.16, "HSE06": 3.73, "dielectric-dependent hybrid": 3.56}, "dielectric-dependent_hybrid's_share_of_exact_exchange": 0.153, "space_group": {"r²SCAN+rVV10": "Pm, with a polar distortion", "PBEsol": "Pm, with a polar distortion", "LDA": "P1, with a polar distortion"}, "a_b_c_A": {"r²SCAN+rVV10": [4.68, 4.68, 3.047], "PBEsol": [4.689, 4.689, 3.037]}, "angles_deg": {"r²SCAN+rVV10": [89.7, 90.3, 91.4], "PBEsol": [89.6, 90.4, 91.6]}, "volume_per_formula_unit_A3": {"r²SCAN+rVV10": 33.35, "PBEsol": 33.37}, "mean_polar_shift_of_Ti_along_a_b_c_A": {"r²SCAN+rVV10": [-0.036, 0.036, 0.02], "PBEsol": [-0.038, 0.038, 0.023]}, "polarisation_of_the_ions'_shifts_by_formal_charges_uC_per_cm2": {"r²SCAN+rVV10": 7.7, "PBEsol": 8.3}, "what_explains_them_in_r²SCAN+rVV10": {"by_element": {"Ti": {"mean_bond_A": 1.952, "shortest_bond_A": 1.825, "coordination": 5.4, "largest_shift_A": 0.22, "mean_PBEsol_born_charge_along_a_b_c_e": [5.4, 5.4, 7.11]}, "Zr": {"mean_bond_A": 2.049, "shortest_bond_A": 2.016, "coordination": 5.9, "largest_shift_A": 0.01, "mean_PBEsol_born_charge_along_a_b_c_e": [6.2, 6.2, 6.38]}, "O": {"largest_shift_A": 0.13, "mean_PBEsol_born_charge_along_a_b_c_e": [-2.8, -2.8, -3.46]}}, "framework's_bonds": {"ideal": 96, "lost": 0, "new": 0}, "valence_edge": {"over_the_mean_potential_at_the_oxygen_cores_eV": 122.68, "elements'_shares": {"O": 0.99}}, "conduction_edge": {"over_the_mean_potential_at_the_oxygen_cores_eV": 125.18, "elements'_shares": {"Ti": 0.95, "O": 0.05}}}, "changes": {"from": "rutile TiO₂, stress-free", "1000 over the mean static permittivity": {"r²SCAN+rVV10": 6.5, "PBEsol": 7.7, "methods_agree_on_the_sign": "yes"}, "the gap, in eV": {"r²SCAN+rVV10": 0.29, "PBEsol": 0.29, "HSE06": 0.33, "dielectric-dependent hybrid": 0.56, "methods_agree_on_the_sign": "yes"}}, "r²SCAN+rVV10_structure": {"cell_A": [[-0.013, 0.013, 6.093], [4.735, -4.735, -0.021], [9.247, 9.247, 0.0]], "fractional_positions": {"Ti": "0.2481 0.4717 0.0065; 0.7481 0.4717 0.0065; 0.0141 0.9815 0.0064; 0.2506 0.0344 0.2500; 0.5141 0.9815 0.0064; 0.7506 0.0344 0.2500; 0.9891 0.5246 0.2500; 0.2481 0.4717 0.4935; 0.4891 0.5246 0.2500; 0.7481 0.4717 0.4935; 0.0141 0.9815 0.4936; 0.5141 0.9815 0.4936", "Zr": "0.2507 0.0027 0.7500; 0.7507 0.0027 0.7500; 0.9988 0.5027 0.7500; 0.4988 0.5027 0.7500", "O": "0.9985 0.4990 0.1017; 0.2456 0.1972 0.0058; 0.2516 0.8111 0.0064; 0.4985 0.4990 0.1017; 0.7456 0.1972 0.0058; 0.7516 0.8111 0.0064; 0.0003 0.0052 0.1550; 0.0003 0.0052 0.3450; 0.2519 0.3070 0.2500; 0.5003 0.0052 0.1550; 0.5003 0.0052 0.3450; 0.7519 0.3070 0.2500; 0.2476 0.6930 0.2500; 0.7476 0.6930 0.2500; 0.9985 0.4990 0.3983; 0.9983 0.4982 0.5881; 0.2456 0.1972 0.4942; 0.2516 0.8111 0.4936; 0.4985 0.4990 0.3983; 0.4983 0.4982 0.5881; 0.7456 0.1972 0.4942; 0.7516 0.8111 0.4936; 0.0002 0.0016 0.6430; 0.0002 0.0016 0.8570; 0.2477 0.3047 0.7500; 0.5002 0.0016 0.6430; 0.5002 0.0016 0.8570; 0.7477 0.3047 0.7500; 0.2499 0.7001 0.7500; 0.7499 0.7001 0.7500; 0.9983 0.4982 0.9119; 0.4983 0.4982 0.9119"}}, "notes_on_the_results": {"doubts": ["The functionals end in different space groups, which adds to their differences.", "In r²SCAN+rVV10, PBEsol and the LDA the cell is polar, so its permittivity may be a frozen ferroelectric's, and far from that at room temperature."]}, "run_times": ["a search with the learned potential PET-MAD (48 atoms): 171 s on 16 vCPUs (Intel Xeon).", "PBEsol relaxation in VASP, 4 runs (48 atoms): 373 to 1,203 s each on 32 vCPUs (AMD EPYC, Intel Xeon).", "PBEsol forces on displaced atoms in VASP, 6 runs (48 atoms): 1,922 to 2,577 s each on 32 vCPUs (AMD EPYC).", "r²SCAN+rVV10 relaxation in VASP, 2 runs (48 atoms): 1,291 to 1,381 s each on 32 vCPUs (AMD EPYC, Intel Xeon).", "PBEsol permittivity and Born charges by perturbation theory in VASP, 2 runs (48 atoms): 2,111 to 2,126 s each on 32 vCPUs (AMD EPYC).", "r²SCAN+rVV10 forces on displaced atoms in VASP, 5 runs (48 atoms): 966 to 2,296 s each on 32 vCPUs (AMD EPYC, Intel Xeon).", "r²SCAN+rVV10 relaxation under constant forces in VASP (48 atoms): 2,137 s on 32 vCPUs (AMD EPYC).", "r²SCAN+rVV10 levels on a fine mesh in VASP (48 atoms): 735 s on 32 vCPUs (AMD EPYC).", "PBEsol relaxation under constant forces in VASP (48 atoms): 571 s on 32 vCPUs (AMD EPYC).", "PBEsol levels on a fine mesh in VASP, 2 runs (48 atoms): 385 to 528 s each on 32 vCPUs (AMD EPYC, Intel Xeon).", "LDA relaxation in VASP, 4 runs (48 atoms): 761 to 1,287 s each on 32 vCPUs (AMD EPYC).", "LDA forces on displaced atoms in VASP, 13 runs (48 atoms): 471 to 3,135 s each on 32 vCPUs (AMD EPYC, Intel Xeon).", "LDA permittivity and Born charges by perturbation theory in VASP (48 atoms): 2,157 s on 32 vCPUs (AMD EPYC).", "LDA relaxation under constant forces in VASP, 2 runs (48 atoms): 457 to 613 s each on 32 vCPUs (AMD EPYC, Intel Xeon).", "LDA levels on a fine mesh in VASP (48 atoms): 770 s on 32 vCPUs (Intel Xeon).", "HSE06 single point in VASP (48 atoms): 1,338 s on 32 vCPUs (AMD EPYC).", "dielectric-dependent hybrid single point in VASP (48 atoms): 1,002 s on 32 vCPUs (Intel Xeon)."]}